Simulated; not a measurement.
{"formula": "Y4Nb2Zn3C3", "space_group": "C2/c", "property": "electric field gradients and quadrupole couplings", "method": {"name": "r²SCAN", "program": "dft", "known_error": "In our tests on 74 crystals, 83 quadrupole couplings of various elements lay typically 10% from the measured ones, and within 25% four times in five, though small ones can be far off."}, "notes": ["The gradients are for atoms at rest. Vzz is the tensor's principal value of largest size. A coupling is the size of eQVzz/h, for the isotope's tabulated quadrupole moment Q (Stone, IAEA, INDC(NDS)-0833, 2021). A site's number counts its element's sites in the structure's order."], "structure": {"cell": {"a": 10.361, "b": 5.986, "c": 14.624, "beta": 105.01}, "sites": [["Y", "8f", 0.1218, 0.0704, 0.1056], ["Y", "8f", 0.2053, 0.0906, 0.3945], ["Nb", "8f", 0.0654, 0.4087, 0.9297], ["Zn", "4e", 0, 0.826, 0.25], ["Zn", "8f", 0.1185, 0.4642, 0.2476], ["C", "4c", 0.25, 0.25, 0], ["C", "8f", 0.0733, 0.2801, 0.5002]], "relaxed_in": "r²SCAN", "starting_structure": "a calculated one from the Open Quantum Materials Database"}, "values": {"sites": {"Y1": {"Vzz_1e21_V_per_m2": -2.77, "asymmetry": 0.73}, "Y2": {"Vzz_1e21_V_per_m2": 3.02, "asymmetry": 0.41}, "Nb": {"Vzz_1e21_V_per_m2": 3.92, "asymmetry": 0.67, "Vzz_axis": "at 85° to its shortest bond (to C)", "isotope": "93Nb", "quadrupole_coupling_size_MHz": 30.3, "highest_NQR_line_MHz": 4.87}, "Zn1": {"Vzz_1e21_V_per_m2": 9.2, "asymmetry": 0.53, "isotope": "67Zn", "quadrupole_coupling_size_MHz": 27.1, "highest_NQR_line_MHz": 7.75}, "Zn2": {"Vzz_1e21_V_per_m2": 7.81, "asymmetry": 0.45, "isotope": "67Zn", "quadrupole_coupling_size_MHz": 23.0, "highest_NQR_line_MHz": 6.66}, "C1": {"Vzz_1e21_V_per_m2": -1.84, "asymmetry": 0.09}, "C2": {"Vzz_1e21_V_per_m2": 1.3, "asymmetry": 0.12}}}, "ground_state": {"method": "r²SCAN", "program": "dft", "energy_above_hull_meV_per_atom": 65, "magnetic_order": "none"}, "notes_on_the_results": {"notes": ["By Löwdin's projections, Nb's d orbitals hold 4.17 electrons, and dxy + dx²−y² − (dxz + dyz)/2 − dz² is +0.01, with z along the axis of Vzz. These counts move charge from anions to cations, so they compare only between sites with like neighbours, and to about 0.03 electron. A positive imbalance makes Vzz more positive, but uneven p orbitals, which aren't counted, often outweigh it.", "At Y1, Y2, Zn1, Zn2, C1 and C2, a coarser mesh of k-points may change the gradient by up to a quarter, or by 0.04 × 10²¹ V/m² where it is small."]}, "run_times": {"this_property": ["r²SCAN single point with electric field gradients, 2 runs (24 atoms): 37 s (243 k-points) and 68 s (432 k-points) on 16 vCPUs (Intel Xeon).", "r²SCAN single point (24 atoms, 243 k-points): 60 s on 16 vCPUs (Intel Xeon).", "Together these used 44 vCPU-minutes."]}}